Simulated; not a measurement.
{"formula": "Pb2TmPaS6", "space_group": "R3", "property": "refractive index and optical absorption", "method": {"name": "r²SCAN+rVV10 by independent particles, moved to HSE06's gap, without excitons, local fields, phonons or spin–orbit coupling", "program": "our DFT code", "known_error": "We have no test with 4f electrons held in the core, and in our tests on 54 other crystals with direct gaps over 1.2 eV, it missed the refractive index measured below the gap by 3% on average."}, "notes": ["The onsets share the error of HSE06's gap. In our three tests on gaps that end in an empty f level, HSE06 without spin–orbit coupling lay 0 to 1.1 eV above the measured optical gap.", "Coordinates of k are in the reciprocal axes of the conventional cell.", "The remaining notes are on the crystal's structure and ground state.", "Few compounds of Pa have been made, so a missing competing phase is likelier than usual.", "Tm is calculated as trivalent, with its 4f electrons held in the core, so their moment and levels are left out. Its PAW file is pslibrary's, regenerated with an added f projector that was set by agreement with VASP.", "Tm's empty 4f level may really lie below the conduction band, and narrow the gap.", "Without spin–orbit coupling, the gap in r²SCAN+rVV10 of a compound of Pb, Bi or Po can be far wider than the real one, as it is in PbTe and Bi₂Te₃.", "With spin–orbit coupling a gap in r²SCAN+rVV10 is usually too narrow, so it needn't be nearer the real one than the gap without.", "The ground state's values with spin–orbit coupling are our DFT code's without it, plus the changes that VASP finds in r²SCAN, since our DFT code can't add it with our PAW files that hold 4f electrons in the core."], "caution": "The crystal's structure or ground state is in some doubt; see the notes after the results.", "values": {"refractive_index_at_long_wavelengths": 2.64, "electronic_permittivity": 7.0, "refractive_index_at_589_nm": 2.86, "refractive_index_at_589_nm_by_polarisation": {"across c": 2.89, "along c": 2.79}, "birefringence_at_long_wavelengths": 0.085, "birefringence_at_589_nm": 0.102, "abbe_number": 9.1, "onset_of_direct_absorption_at_1_per_μm_eV": 2.91, "onset_above_band_gap_eV": 0.3, "onset_of_direct_absorption_at_10_per_μm_eV": 3.13, "direct_absorption_at_589_nm_per_μm": 0, "efficiency_of_an_ideal_solar_cell_0.5_μm_thick_by_direct_absorption_percent": 5.1}, "structure": {"cell": {"a": 7.139, "c": 17.954}, "sites": [["Pb", "3a", 0, 0, 0], ["Pb", "3a", 0, 0, 0.4975], ["Tm", "3a", 0, 0, 0.2097], ["Pa", "3a", 0, 0, 0.7077], ["S", "9b", 0.0701, 0.3436, 0.7834], ["S", "9b", 0.0694, 0.718, 0.2834]], "relaxed_in": "r²SCAN+rVV10", "starting_structure": "a calculated one from the Alexandria database"}, "ground_state": {"method": "r²SCAN+rVV10", "program": "our DFT code", "energy_above_hull_meV_per_atom": 29, "magnetic_order_without_4f_moments": "none"}, "notes_on_the_results": {"notes": ["Every transition is moved up by 0.98 eV, which makes the least direct gap 2.84 eV, as in HSE06. The band gap in HSE06 is 2.61 eV, and without phonons nothing is absorbed between the two.", "The transition across r²SCAN+rVV10's least direct gap, at a point near k = (0.11, 0.14, 0.07), is forbidden or nearly so: its Kane energy 2|p|²/m is under 0.01 eV. The first transition at that point whose mean Kane energy is 1 eV or more lies 2.33 eV higher.", "Some polarisation reaches 1 per μm at 2.88 eV, and at 3.03 eV all of them do, a spread of 0.15 eV. By axis, it is first reached at 3.03 eV across c and 2.88 eV along c.", "Up to 10 eV, the mean ε₂, smoothed by 0.1 eV, has a peak of 13 at 5.4 eV.", "Sunlight (AM1.5G) offers 4.9 mA/cm² above the band gap of 2.61 eV, of which a film 500 nm thick on a mirror, with no reflection at its front, absorbs 2.4 by direct transitions. With only the radiative loss of a perfect absorber with that gap, a film's efficiency would be 5.1%.", "If p, d or f levels of Pb and Pa form a band edge, spin–orbit coupling mixes them, which can brighten a weak or forbidden transition, though not one that parity forbids, and can shrink the spread between polarisations. The 4f electrons of Tm are held in the core, so every transition from or to them is missing, and the real crystal can absorb light below these onsets. r²SCAN+rVV10 misplaces the f levels of Pa, so the transitions from or to them are unreliable.", "Spin–orbit coupling, which is left out, narrows the least direct gap by an estimated 0.26 eV, and may move the onsets by as much. The Abbe number would be lower, with the edge so near to blue light.", "The remaining notes are on the crystal's structure and ground state.", "The ground state's band edges weren't searched for again with spin–orbit coupling, so its gap with that may be too wide."]}, "run_times": {"this_property": ["Our DFT code, HSE06 single point with band energies (10 atoms, 50 k-points, bands at 5 k-points): 82 s on 16 vCPUs (AMD EPYC).", "Our DFT code, r²SCAN+rVV10 single point with independent-particle optics (10 atoms, 4×4×4 k-mesh, 109 bands, k·p interpolation between the k-points): 49 s on 4 vCPUs (Intel Xeon).", "Our DFT code, r²SCAN+rVV10 single point with independent-particle optics (10 atoms, 4×4×4 k-mesh, 1 k-point for the optics, 36 empty bands): 35 s on 4 vCPUs (Intel Xeon).", "Together these used 27 vCPU-minutes."]}}